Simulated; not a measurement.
{"film": "amorphous SiO₂ of low density", "guest": "Mo", "charge": "+1", "method": "Plane-wave PAW DFT in our DFT code, at Γ, in fixed periodic cells with one added atom of the guest. Many starts were proposed by a learned potential, and r²SCAN found every structure here, with a cutoff of 330 eV, coarse grids and a held total spin. Energies are single points at those structures, with a free spin and the program's search for lower electronic states, in r²SCAN, r²SCAN+rVV10 and PBEsol at 570 eV, and in HSE06 and DD-PBE0 at 510 eV. (The cutoffs are smooth, and the program's warnings quote their upper ends, 10% higher.) Another method may prefer another site, spin or path than r²SCAN's. DD-PBE0 is PBE0 with 1/ε∞ of exact exchange, here 0.51. A full shell with a wide gap was tested for a magnetic state only in r²SCAN. There is no spin–orbit coupling, and no thermal or zero-point term. A cell's highest filled and lowest empty Kohn–Sham levels are given where they lie at the guest, shifted for its images, which can put them outside the gap.", "cells": "The film is modelled by 5 periodic cells, with no surface, which were chosen from 12 for a low energy and a wide gap. Each was built from chosen groups, with no dangling bond, by Wooten, Winer and Weaire's bond switching on our own rough springs, at a chosen 1.8 g/cm³, so its chemistry is assumed, and a deposited film has more defects. The learned potential PET-MAD-S 1.6 then relaxed each, with or without a brief anneal, and kept whichever of 60 or more local disturbances lowered it, and r²SCAN+rVV10 relaxed it to zero stress. This record uses 2 of them.", "check_against_measurements": "This film and charge haven't been checked. In the method's main check, which it missed, singly charged ions' barriers in SiO₂ and As₂Se₃ were about a quarter too low. Six looser comparisons were from 56% too low to 31% too high, and four disputed or doubtful measurements were missed by factors of 2 to 9.", "known_errors": "Cells' barriers scatter by a median 21% of their mean. A missed chain leaves a barrier too high, and a missed site too low. Searched twice as hard from another seed, 11 barriers under 2.8 eV moved by a mean of 7% (37% at worst). Higher ones are usually too high: 11 moved by a mean of 12% (39% at worst), mostly downwards. The RPA, at r²SCAN's structures, differed from 113 full shells' barriers by a mean of 4%, and VASP's r²SCAN from 14 barriers by 1%. In cells four times as large, 9 barriers at charge +1 moved by a mean of 1.4%, and 3 other saddles weren't found again. Real films have rarer and deeper traps, and other defects, than a few small cells do.", "film_alone": {"atoms_in_a_cell": {"Si": 36, "O": 72}, "density_g_per_cm3": 1.97, "r²SCAN_permittivity_at_Γ_as_a_median_of_three_cells": {"static": 3.31, "optical": 1.98}, "gap_at_Γ_eV": {"r²SCAN": 6.48, "r²SCAN+rVV10": 6.36, "PBEsol": 5.73, "HSE06": 7.53, "DD-PBE0": 10.99}}, "definitions": "A cell's barrier is the highest top on the lowest chain of hops found that takes the guest from its lowest site to a site at least 10 Å away, and counts from the lowest site. The search, in r²SCAN, pulled the guest from the low sites in many directions, ran elastic bands between some of them, converged the saddles that mattered, and relaxed to both sides of each. The other methods were run only at the first site and r²SCAN's one or two highest tops, so they can miss their own highest. It's that atom's own barrier, with no field and no other defect. The charge is the whole cell's, and the barrier has no correction for its images. The film's strain energy is that of its atoms as they stand, with the guest taken away, over the untouched film. Its lasting change compares the last site with the first, each emptied and relaxed. Two of the film's atoms count as bonded up to 0.33 Å over their covalent radii's sum, unless both are Si, Ge, B or P and they share two or more N, O or C neighbours. A bond is listed as broken or made only if their distance also changes by over 0.5 Å, and a metal's contacts with metals, Si or Ge aren't listed.", "this_charge's_mean_energy_over_the_stablest_at_mid-gap_eV": {"r²SCAN": 0.0, "HSE06": 0.0}, "mean_barrier_eV": {"r²SCAN": 0.77, "r²SCAN+rVV10": 0.79, "PBEsol": 0.83, "HSE06": 0.66, "DD-PBE0": 0.62}, "methods_spread_percent_of_r²SCAN's": 27, "methods_agree_on_the_cells'_order": true, "rates": {"about": "log₁₀ of the rate a second of such a move, from each method's mean barrier, with an assumed prefactor of 10¹³ a second, no field, and the film and the charge unchanged. An error of 0.2 eV is 1.5 powers of ten at 400 °C.", "100 °C": {"r²SCAN": 2.6, "r²SCAN+rVV10": 2.3, "PBEsol": 1.8, "HSE06": 4.1, "DD-PBE0": 4.6, "r²SCAN's_slowest_and_fastest_cells": [1.7, 3.4]}, "400 °C": {"r²SCAN": 7.2, "r²SCAN+rVV10": 7.1, "PBEsol": 6.8, "HSE06": 8.1, "DD-PBE0": 8.4, "r²SCAN's_slowest_and_fastest_cells": [6.8, 7.7]}}, "by_cell": {"cell 1": {"search": "240 pulls and 10 bands met 54 sites and 24 converged saddles, in 6,307 force calls, of which the last 3,586 gained little or nothing.", "barrier_eV": {"r²SCAN": 0.71, "r²SCAN+rVV10": 0.74, "PBEsol": 0.81, "HSE06": 0.58, "DD-PBE0": 0.45}, "r²SCAN": {"lowest_site": {"film's_bonds_changed": "none", "neighbours_Å": "O 2.30, O 2.33", "guest's_Bader_charge_e": 0.88, "cell's_moment_μB": 5.0, "guest's_Hirshfeld_moment_μB": 4.59, "highest_filled_level": {"over_the_film's_valence_edge_eV": 1.84, "share_on_the_guest": 0.82}, "lowest_empty_level": {"over_the_film's_valence_edge_eV": 4.76, "share_on_the_guest": 0.47}, "film's_strain_energy_eV": 0.5, "atoms_within_3.6_Å_of_the_guest_xyz": "O -2.07 0.99 0.05; O 1.82 -1.15 -0.90; O 0.76 0.08 -2.87; O -1.82 0.46 -2.39; Si -2.91 0.31 -1.22; Si 2.13 -0.65 -2.47; O 2.24 -1.92 1.53; O -1.52 2.06 2.27; Si 2.79 -2.12 0.03; Si -0.75 -0.14 -3.43; Si -2.80 1.70 1.38"}, "highest_top": {"distance_from_the_lowest_site_Å": 10.4, "film's_bonds_changed_since_then": "none", "neighbours_Å": "O 2.43, O 2.59", "guest's_Bader_charge_e": 0.91, "cell's_moment_μB": 5.0, "guest's_Hirshfeld_moment_μB": 4.72, "highest_filled_level": {"over_the_film's_valence_edge_eV": 1.84, "share_on_the_guest": 0.87}, "lowest_empty_level": {"over_the_film's_valence_edge_eV": 3.24, "share_on_the_guest": 0.7}, "film's_strain_energy_eV": 0.36, "atoms_within_3.6_Å_of_the_guest_xyz": "O 2.05 0.09 1.29; O 0.91 -2.16 1.11; O -1.57 -2.45 0.64; Si 2.24 -1.49 1.76; O 2.97 1.72 -0.57; Si -0.27 -3.30 1.09; O 0.94 2.97 -1.64; Si 3.29 1.15 0.89"}, "hops": [{"top_eV": 0.58, "neighbours_at_the_top_Å": "O 2.29", "next_site_eV": 0.48, "neighbours_there_Å": "O 2.33, O 2.46", "guest_moves_Å": 1.9, "film's_largest_move_Å": 0.4}, {"top_eV": 0.64, "neighbours_at_the_top_Å": "O 2.32, O 2.62", "next_site_eV": 0.45, "neighbours_there_Å": "O 2.36, O 2.69, O 2.75", "guest_moves_Å": 2.3, "film's_largest_move_Å": 0.4, "lesser_sites_passed": 1}, {"top_eV": 0.66, "neighbours_at_the_top_Å": "O 2.34, O 2.59", "next_site_eV": 0.04, "neighbours_there_Å": "O 2.29, O 2.31", "guest_moves_Å": 4.3, "film's_largest_move_Å": 0.3}, {"top_eV": 0.71, "neighbours_at_the_top_Å": "O 2.43, O 2.59", "next_site_eV": 0.08, "neighbours_there_Å": "O 2.29, O 2.31, O 2.78", "guest_moves_Å": 5.4, "film's_largest_move_Å": 0.2, "lesser_sites_passed": 2}], "film's_bonds_changed_at_the_end": "none", "lasting_change_in_the_film_eV": 0.0}}, "cell 2": {"search": "181 pulls and 11 bands met 46 sites and 12 converged saddles, in 4,422 force calls, of which the last 3,819 gained little or nothing.", "barrier_eV": {"r²SCAN": 0.83, "r²SCAN+rVV10": 0.84, "PBEsol": 0.85, "HSE06": 0.75, "DD-PBE0": 0.8}, "r²SCAN": {"lowest_site": {"film's_bonds_changed": "none", "neighbours_Å": "O 2.25, O 2.27", "guest's_Bader_charge_e": 0.87, "cell's_moment_μB": 5.0, "guest's_Hirshfeld_moment_μB": 4.59, "highest_filled_level": {"over_the_film's_valence_edge_eV": 1.71, "share_on_the_guest": 0.83}, "lowest_empty_level": {"over_the_film's_valence_edge_eV": 4.94, "share_on_the_guest": 0.47}, "film's_strain_energy_eV": 0.46, "atoms_within_3.6_Å_of_the_guest_xyz": "O 2.17 0.09 0.56; O -2.19 0.21 -0.58; O -0.91 1.78 -2.11; Si -2.33 1.70 -1.37; O 2.62 0.51 -1.93; O 1.39 1.28 2.72; Si 2.54 0.30 2.17; Si 3.34 -0.10 -0.63"}, "highest_top": {"distance_from_the_lowest_site_Å": 4.6, "film's_bonds_changed_since_then": "none", "neighbours_Å": "O 2.33, O 2.80", "guest's_Bader_charge_e": 0.91, "cell's_moment_μB": 5.0, "guest's_Hirshfeld_moment_μB": 4.62, "highest_filled_level": {"over_the_film's_valence_edge_eV": 2.06, "share_on_the_guest": 0.85}, "lowest_empty_level": {"over_the_film's_valence_edge_eV": 3.55, "share_on_the_guest": 0.59}, "film's_strain_energy_eV": 0.35, "atoms_within_3.6_Å_of_the_guest_xyz": "O 0.33 1.45 1.79; O -0.67 -2.60 0.79; O 1.80 -2.03 0.92; O 1.92 1.46 -1.67; Si 0.78 -3.05 0.13; Si 0.31 3.05 1.33; O 0.73 -2.91 -1.49; O 1.31 -0.68 3.04; O -1.04 3.24 0.47; Si 0.98 0.87 3.20; O 1.57 3.17 0.36"}, "hops": [{"top_eV": 0.69, "neighbours_at_the_top_Å": "O 2.37, O 2.69", "next_site_eV": 0.2, "neighbours_there_Å": "O 2.28, O 2.33", "guest_moves_Å": 2.9, "film's_largest_move_Å": 0.4}, {"top_eV": 0.57, "neighbours_at_the_top_Å": "O 2.50, O 2.79", "next_site_eV": 0.42, "neighbours_there_Å": "O 2.24, O 2.25", "guest_moves_Å": 3.0, "film's_largest_move_Å": 0.5, "lesser_sites_passed": 3}, {"top_eV": 0.83, "neighbours_at_the_top_Å": "O 2.33, O 2.80", "next_site_eV": 0.09, "neighbours_there_Å": "O 2.20, O 2.20", "guest_moves_Å": 3.1, "film's_largest_move_Å": 0.3}, {"top_eV": 0.7, "neighbours_at_the_top_Å": "O 2.17, O 2.36, O 2.68", "next_site_eV": 0.42, "neighbours_there_Å": "O 2.19, O 2.28, O 2.77", "guest_moves_Å": 3.7, "film's_largest_move_Å": 0.3, "lesser_sites_passed": 1}, {"top_eV": 0.67, "neighbours_at_the_top_Å": "O 2.29, O 2.49, O 2.55, O 2.76", "next_site_eV": 0.54, "neighbours_there_Å": "O 2.26, O 2.33", "guest_moves_Å": 1.5, "film's_largest_move_Å": 0.6}], "film's_bonds_changed_at_the_end": "none", "lasting_change_in_the_film_eV": 0.0}}}, "run_times": ["further relaxations at one charge, in r²SCAN at the searches' cutoff, in our DFT code, 2 runs (109 atoms): 111 to 119 s each on one H100.", "a stretch of the search for hops, in r²SCAN at the searches' cutoff, in our DFT code, 2 runs (109 atoms): 872 to 1,241 s each on one H100.", "single points in r²SCAN, with the search for lower states, in our DFT code, 6 runs (108 to 109 atoms): 146 to 469 s each on 8 vCPUs (AMD EPYC 9755).", "single points in r²SCAN, then r²SCAN+rVV10, then PBEsol, with the search for lower states, in our DFT code, 6 runs (109 atoms): 185 to 275 s each on 8 vCPUs (AMD EPYC 9755).", "single points in HSE06, then DD-PBE0, with the search for lower states, in our DFT code, 6 runs (109 atoms): 29 to 37 s each on one H100.", "relaxations of the film with the guest taken out, in r²SCAN at the searches' cutoff, in our DFT code, 2 runs (108 atoms): 131 to 155 s each on 4 vCPUs (AMD EPYC 9755).", "bands that could complete a lower chain, in r²SCAN at the searches' cutoff, in our DFT code (109 atoms): 25 s on one H100."]}